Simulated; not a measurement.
{"formula": "Ag2FeGeS4", "space_group": "I-4", "property": "magnetic ground state among collinear orders", "method": {"name": "r²SCAN", "program": "dft", "known_error": "On insulators without a U in our tests, it told rightly whether a magnet has a net moment or is an antiferromagnet in 124 of 135, missed measured ordered moments by 0.4 μB on average, and gave an order to 9 of 22 that really have none. Its competing phases and elements may have used one too. Put on one zero, their energies agreed within 0.13 meV per atom in nine of ten, but about one magnetic run in fifty ended in another state."}, "notes": ["The moments are spins alone, and a site's is that within a sphere whose radius is about 0.4 of its atom's shortest bond."], "caution": "Some of these results are doubtful; see the notes after them.", "values": {"magnetic_order": "antiferromagnetic", "kind_of_order_is_decided_in_this_method": true, "net_moment_μB_per_formula_unit": 0.0, "site_moments_μB": {"Fe": [3.25, -3.25], "S": [0.05, -0.05]}, "list_of_orders": [{"order": "the ground state's order (spins opposed in half of the Fe–Fe pairs at 5.69 Å and half at 6.65 Å)", "energy_meV_per_magnetic_atom": -10.2}, {"order": "spins opposed in none of the Fe–Fe pairs at 5.69 Å and all at 6.65 Å", "energy_meV_per_magnetic_atom": -5.4}, {"order": "spins opposed in all of the Fe–Fe pairs at 5.69 Å and half at 6.65 Å", "energy_meV_per_magnetic_atom": -2.9}, {"order": "parallel spins", "energy_meV_per_magnetic_atom": 0}]}, "structure": {"cell": {"a": 5.688, "c": 10.59}, "sites": [["Ag", "2a", 0, 0, 0], ["Ag", "2c", 0, 0.5, 0.25], ["Fe", "2b", 0, 0, 0.5], ["Ge", "2d", 0, 0.5, 0.75], ["S", "8g", 0.2086, 0.2564, 0.6264]], "relaxed_in": "r²SCAN", "starting_structure": "a calculated one from the Open Quantum Materials Database"}, "ground_state": {"method": "r²SCAN", "program": "dft", "energy_above_hull_meV_per_atom": 0}, "notes_on_the_results": {"notes": ["By their coarse meshes of k-points, the list's energies can be several meV off.", "Spins are opposed in half of the Fe–Fe pairs at 5.69 Å and in half at 6.65 Å. The spins form alternating (101) layers, 5.0 Å apart.", "This is the lowest state found from five collinear starts. The list's distances and energies, per Fe, are from rougher runs with fewer k-points, on the structure relaxed from parallel spins. With the full k-points, and relaxed only where that promised a gain, this state lies 9.8 meV per Fe below parallel spins. Relaxing this order promised next to no gain, so its structure is the one to which the parallel start relaxed. The list leaves out the state without moments, which lies at +2427.", "Without a U, the gap in r²SCAN of a compound with moments on an open d shell can be several times too narrow."]}}